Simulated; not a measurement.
{"formula": "Fr2RaP2O6", "space_group": "R-3m", "property": "refractive index and optical absorption", "method": {"name": "r²SCAN by independent particles, moved to HSE06's gap, without excitons, local fields, phonons or spin–orbit coupling", "program": "dft", "known_error": "In our tests on 54 crystals with direct gaps over 1.2 eV, it missed the refractive index measured below the gap by 3% on average, while Abbe numbers were about a quarter too high, and absorption near the edge was often only half the measured."}, "notes": ["The remaining notes are on the crystal's structure and ground state.", "Nearly all the compounds of Fr and Ra from which the hull is built are copies of like elements' compounds, so a missing competing phase is likelier than usual.", "The gap in r²SCAN is typically 20 to 30% too narrow, by our tests."], "values": {"refractive_index_at_long_wavelengths": 1.72, "electronic_permittivity": 2.97, "refractive_index_at_589_nm": 1.74, "birefringence_at_long_wavelengths": 0.003, "birefringence_at_589_nm": 0.002, "abbe_number": 54, "onset_of_direct_absorption_at_1_per_μm_eV": 5.97, "onset_above_band_gap_eV": 0.6, "onset_of_direct_absorption_at_10_per_μm_eV": 6.78, "direct_absorption_at_589_nm_per_μm": 0, "efficiency_of_an_ideal_solar_cell_0.5_μm_thick_by_direct_absorption_percent": 0.0}, "structure": {"cell": {"a": 6.471, "c": 18.497}, "sites": [["Fr", "6c", 0, 0, 0.2305], ["Ra", "3a", 0, 0, 0], ["P", "6c", 0, 0, 0.4406], ["O", "18h", 0.1313, 0.8687, 0.5834]], "relaxed_in": "r²SCAN", "starting_structure": "a guess, made by putting other elements into another crystal's structure, with its cell estimated from like compounds, by learned potentials and a fit to DFT's volumes"}, "ground_state": {"method": "r²SCAN", "program": "dft", "energy_above_hull_meV_per_atom": 10, "magnetic_order": "none"}, "notes_on_the_results": {"notes": ["Every transition is moved up by 0.74 eV, which makes the least direct gap 5.80 eV, as in HSE06. The band gap in HSE06 is 5.37 eV, and without phonons nothing is absorbed between the two.", "The transition across r²SCAN's least direct gap, at Γ, is forbidden or nearly so: its Kane energy 2|p|²/m is under 0.01 eV. The first transition at that point whose mean Kane energy is 1 eV or more lies 1.33 eV higher.", "Some polarisation reaches 1 per μm at 5.88 eV, and at 6.74 eV all of them do, a spread of 0.86 eV. By axis, it is first reached at 6.74 eV across c and 5.88 eV along c.", "Up to 13 eV, the mean ε₂, smoothed by 0.1 eV, has peaks of 2.9 at 8.4 eV and 3.2 at 9.3 eV.", "The onsets share the error of HSE06's gap. In our tests on crystals other than halides to which it gave 4 to 6 eV, HSE06 missed 14 measured band gaps by 0.4 eV on average, nearly always too narrow, and 28 edges of absorption by as much, either way."]}, "run_times": {"this_property": ["HSE06 single point with band energies (11 atoms, 25 k-points, bands at 4 k-points): 15 s on 16 vCPUs (Intel Xeon).", "r²SCAN single point with independent-particle optics, 2 runs (11 atoms, 108 k-points): 15 s (1 k-point for the optics, 31 empty bands) and 8.7 min (49 empty bands, k·p interpolation between the k-points) on 4 vCPUs (Intel Xeon).", "Together these used 40 vCPU-minutes."]}}